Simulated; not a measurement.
{"formula": "CsSn2VF8", "space_group": "P-1", "property": "relaxed structure and formation energy", "method": {"name": "r²SCAN+U (U = 1 eV on V)", "program": "dft", "known_error": "On oxides and halides with a U in our tests, it missed measured formation enthalpies by 0.03 eV per atom and volumes by 1% on average. Its competing phases and elements may have used any of our builds. Put on one zero, their energies agreed within 0.13 meV per atom in nine of ten, but about one magnetic run in fifty ended in another state."}, "notes": ["DFT took every step of the relaxation. No distortion of lower symmetry was looked for, except any that an order of spins or orbitals brings, so the crystal may be unstable against one.", "The values with spin–orbit coupling rest on a further run, with no atom moved and the spins started along c. All the others leave it out.", "The hull is built from a list of measured and predicted phases of these elements, in the same method. Most of those were relaxed by a learned potential and then loosely by DFT, which in a few left the potential's cell as it was.", "The energies of the metals with a U, and of O₂, F₂ and Cl₂, each have a shift that is fitted to measured formation enthalpies.", "In our tests on fluorides of Cr and Co, the method favoured the metal's higher valence by about 0.2 eV per metal atom, which bears on the energy above the hull.", "A label such as F1 counts that element's sites, in the structure's order.", "The formation energy is relative to bcc Cs, grey Sn, V's fitted energy and F₂'s fitted energy.", "Our list of phases has no other structure of this formula, so none was compared.", "In our tests on five chlorides and bromides, the gap in r²SCAN with a U was up to 1.5 eV too narrow. We have tested no fluoride, whose gap may be several eV too narrow.", "r²SCAN+U can choose the wrong magnetic order, or give one to a crystal that really has none."], "caution": "Some of these results are doubtful; see the notes after them.", "values": {"formation_energy_eV_per_atom": -2.768, "energy_above_hull_meV_per_atom": 55, "band_gap_eV": 1.82, "gap_is_direct": false, "least_direct_gap_eV": 1.83, "density_g_per_cm3": 4.4, "volume_Å3_per_atom": 18.02, "magnetic_order": "ferromagnetic", "kind_of_order_is_decided_in_this_method": false, "net_moment_μB_per_formula_unit": 2.0, "formation_energy_with_spin_orbit_eV_per_atom": -2.763, "band_gap_with_spin_orbit_eV": 1.82, "dimensions_of_bonding": 3, "is_polar": false, "nearest_neighbours_Å": {"V–F": 1.92, "Sn–F": 2.03, "Cs–F": 2.9}, "neighbours": {"Cs": "8 F at 2.90 to 3.30 Å", "Sn": "4 F (1 at 2.03, 1 at 2.10 and 2 at 2.33 Å) [SnF₄, all to one side, with angles of 77 to 151°]", "V": "6 F (2 at 1.92, 2 at 1.93 and 2 at 2.03 Å) [VF₆ octahedron]", "F1 and F3": "1 V at 1.92 to 1.93 Å, 1 Sn at 2.33 Å (V–F–Sn 132 to 152°) and 1 Cs at 3.13 to 3.15 Å", "F2": "1 V at 2.03 Å and 1 Sn at 2.10 Å (V–F–Sn 152°)", "F4": "1 Sn at 2.03 Å and 2 Cs at 2.90 and 3.30 Å"}, "shortest_distances_of_other_pairs_Å": {"Sn–Sn": 3.77, "Sn–V": 3.9}, "lowest_mixture_of_other_formulas": [{"formula": "SnF2", "space_group": "Pbcn", "share_of_atoms": 0.438, "formation_energy_eV_per_atom": -2.42, "structure_is_from": "our own calculations"}, {"formula": "CsV2F6", "space_group": "Fd-3m", "share_of_atoms": 0.375, "formation_energy_eV_per_atom": -3.189, "structure_is_from": "our own calculations"}, {"formula": "Cs2SnF6", "space_group": "P-3m1", "share_of_atoms": 0.188, "formation_energy_eV_per_atom": -3.03, "structure_is_from": "the Materials Project"}], "energy_above_that_mixture_meV_per_atom": 55, "lower_form_from_a_second_start": {"space_group": "P-1", "cell": {"a": 5.107, "b": 5.534, "c": 7.99, "alpha": 91.2, "beta": 86.82, "gamma": 83.79}, "sites": [["Cs", "1a", 0, 0, 0], ["Sn", "2i", 0.4884, 0.4429, 0.2961], ["V", "1b", 0, 0, 0.5], ["F", "2i", 0.1396, 0.764, 0.3286], ["F", "2i", 0.1657, 0.2619, 0.3752], ["F", "2i", 0.3, 0.9231, 0.6336], ["F", "2i", 0.4313, 0.2882, 0.0726]]}}, "structure": {"cell": {"a": 4.892, "b": 5.301, "c": 8.424, "alpha": 82.49, "beta": 87.37, "gamma": 88.03}, "sites": [["Cs", "1a", 0, 0, 0], ["Sn", "2i", 0.5155, 0.5119, 0.2755], ["V", "1b", 0, 0, 0.5], ["F", "2i", 0.1928, 0.8148, 0.3461], ["F", "2i", 0.248, 0.2987, 0.4384], ["F", "2i", 0.2469, 0.8745, 0.6668], ["F", "2i", 0.2641, 0.4253, 0.1068]], "relaxed_in": "r²SCAN+U (U = 1 eV on V)", "before_relaxation": {"source": "a calculated one from the Alexandria database", "space_group": "P-1", "cell": {"a": 5.202, "b": 5.431, "c": 8.356, "alpha": 83.98, "beta": 86.78, "gamma": 86.87}, "sites": [["Cs", "1a", 0, 0, 0], ["Sn", "2i", 0.495, 0.4989, 0.2756], ["V", "1b", 0, 0, 0.5], ["F", "2i", 0.1843, 0.8077, 0.3371], ["F", "2i", 0.2372, 0.2834, 0.4379], ["F", "2i", 0.2392, 0.8718, 0.6686], ["F", "2i", 0.2789, 0.4072, 0.0924]]}}, "notes_on_the_results": {"notes": ["The lowest orders that were compared lie within 1 meV per magnetic atom of each other, so in this method the crystal would order only below about 10 K, if at all, unless other pairs of spins couple more strongly.", "Through its 4 F, Sn shares corners with 3 V. Through its 6 F, V shares corners with 6 Sn. That count leaves out Cs.", "Started from a learned potential's guess instead, DFT relaxes the crystal into another form, with space group P-1 and 18.67 Å³ per atom, which is 6 meV per atom lower, and which the energy above the hull doesn't count. That form is ferromagnetic, with moments of up to 1.54 μB within atomic spheres.", "Neighbours in that form: Cs has 8 F at 2.93 to 3.23 Å [2 more F at 3.49 Å]. Sn has 4 F at 2.01 to 2.38 Å [SnF₄, all to one side, with angles of 77 to 153°]. V has 6 F (2 at 1.92, 2 at 1.93 and 2 at 2.01 Å) [VF₆ octahedron, angles 86 to 94°]. F1 and F3 have 1 V at 1.92 to 1.93 Å, 1 Sn at 2.29 to 2.38 Å (V–F–Sn 131 to 137°) and 1 Cs at 3.04 to 3.23 Å. F2 has 1 V at 2.01 Å and 1 Sn at 2.09 Å (V–F–Sn 153°). F4 has 1 Sn at 2.01 Å and 2 Cs at 2.93 and 3.18 Å. The shortest Sn–Sn distance is 3.32 Å, Sn–V 3.84 Å and Cs–V 3.99 Å.", "The other values and the later notes are of the crystal, and not of that form.", "The SnF₂ in the mixture lies 4 meV per atom below a measured form, which is in space group C2/c (COD 1523455).", "The magnetic order is undecided, since the lowest states are too close to rank with confidence.", "Occupations of the d shells' natural orbitals, out of 1 for each spin, with U = 1 eV on V: V, majority 0.99 × 2, 0.23, 0.17, 0.12 and minority 0.19, 0.15, 0.09, 0.07, 0.06.", "The electrons with a U may settle in several states, and this is the lowest that a search found in this cell.", "The band gap is indirect, from the zone-boundary point k = (0, 0.5, 0.5) to Γ. Both edges of the gap belong to the majority spin. The least direct gap within one spin lies at the zone-boundary point k = (0, 0.5, 0). Here k is in the reciprocal axes of the conventional cell."]}, "run_times": {"relaxation_and_ground_state": ["The learned potential PET-OMat, first guess at the structure, which DFT may not use (12 atoms): 11 s on 4 vCPUs (Intel Xeon).", "r²SCAN+U single point, 18 runs (12 atoms): from 11 s (32 k-points, light settings) to 67 s (36 k-points, spin-polarised) on 4 vCPUs (Intel Xeon), summing to 9.0 min.", "r²SCAN+U single point, 20 runs (spin-polarised): from 8 s (24 atoms, 16 k-points, light settings) to 51 s (24 atoms, 98 k-points) on 16 vCPUs, summing to 7.1 min.", "r²SCAN+U search for the lowest filling of the orbitals, 4 runs (12 atoms, spin-polarised, light settings): from 25 s to 4.3 min (both of those: 12 k-points) on 4 vCPUs (Intel Xeon), summing to 8.9 min.", "r²SCAN+U relaxation, 5 runs (12 atoms, spin-polarised): from 19 s (32 k-points, 2 steps) to 70 s (60 k-points, 6 steps) on 16 vCPUs (Intel Xeon), summing to 3.2 min.", "r²SCAN+U single point with band energies, 3 runs (12 atoms, 196 k-points, spin-polarised): from 18 s (bands at 15 k-points) to 44 s (bands at 188 k-points) on 16 vCPUs (Intel Xeon), summing to 87 s.", "r²SCAN+U single point with band energies (12 atoms, 32 k-points, bands at 19 k-points, spin-polarised): 42 s on 4 vCPUs (Intel Xeon).", "r²SCAN+U+SOC single point with band energies (12 atoms, 32 k-points, bands at 19 k-points): 39 s on 16 vCPUs (Intel Xeon).", "Together these used 4.6 vCPU-hours."]}}